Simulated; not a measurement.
{"property": "migration barrier of a dopant or an impurity", "host": "BN", "host_structure": "zinc-blende", "guest": "Pt", "defect": "interstitial Pt", "charge": 0, "unpaired_electrons": 0, "choice_of_charge": "A rough first look in r²SCAN tried the charges +2, +1 and 0. This one was taken as the lowest of those over part of the gap. It needn't be the stable one at a given Fermi level.", "definition": "The highest point of the lowest path that was found on which the guest can travel without end in at least one direction, counted from the defect's lowest form (a form is a relaxed local minimum), at a fixed charge and spin. As for diffusion in equilibrium, the path needn't pass through that form, though a guest that starts there has to get out of it first. The guest may take a host atom's site while that atom stays beside it (within 3.3 Å for the lowest form, unless the path has a lower one, and about 4.7 Å on the way, or 0.3 Å more in the larger cell). It leaves out the energy to form the defect, and any trapping at others.", "method": "Plane-wave PAW DFT in our DFT code, on the host's r²SCAN lattice, with the supercell fixed and all atoms free. Forms were relaxed from many starts and joined by climbing-image elastic bands, in r²SCAN at 420 eV, in 128 sites with one mean-value k-point. The search then went on from its low forms and hops in 432 sites with the Γ point. In all it took 217 relaxations and 207 bands in r²SCAN. r²SCAN's barrier is from single points on the deciding structures, at 520 eV with one mean-value k-point. HSE06's adds to each of those the change from r²SCAN to HSE06 in the 128-site cell, where both relaxed the forms and the bands. HSE06 had no search of its own. The barrier has no spin polarisation. Single points at 420 eV, with the searches' k-points, then tested the lowest form and the highest saddle against r²SCAN's triplet and, if that lay under 2.5 eV above, against a start with opposite spins. Warnings about magnetism can come from those. There is no zero-point, thermal, spin–orbit or added dispersion term.", "known_errors": "Against measured barriers of interstitials, r²SCAN missed 13 in covalent semiconductors, mostly silicon, by 0.11 eV on average (at worst 0.75 too low); 5 of H, Li and He in TiO₂, SnO₂ and In₂O₃ by 0.42 eV on average (at worst 1.15 too low); and 10 loosely measured ones, most in nitrides, by 0.43 eV on average (at worst 1.15 too low). HSE06 did about as well. None was of a halogen or in HfO₂, ZrO₂ or Al₂O₃, and a measured barrier can include trapping or be along a harder direction. The search can miss a lower form or path. A second one, with other random starts and twice the effort, moved 3 of 97 barriers by over 0.1 eV. VASP, on the same structures, came within 0.02 eV of 18 r²SCAN barriers of closed-shell defects in hosts with a gap, on average, and 0.11 at worst.", "migration_barrier_eV": {"r2SCAN": 4.33, "HSE06": 4.15}, "r2SCAN_barrier_is_for_travel": "in all three dimensions", "directions": {"about": "These are r²SCAN's as relaxed, and those by extent count from form A. Directions and planes are in the conventional cell, and stand for their equivalents, which together may span more dimensions than one path does. All but the lowest had a lighter search, and so are upper bounds.", "r2SCAN_barriers_by_extent_of_travel_eV": {"in all three dimensions": 4.43}, "if_it_never_rests_on_a_host_site": {"r2SCAN_barrier_eV": 1.98, "from_a_form_whose_r2SCAN_energy_is_eV": 3.5, "which_is": "Pt 0.9 Å from a site of B. Nearest to the guest are 1 B at 1.71 Å and 2 N at 1.83 Å."}}, "path": {"about": "Structures and energies here are r²SCAN's as relaxed, before the final single points, and energies count from form A. A letter stands for all of a form's copies by symmetry, and a hop may be taken either way. Up to five of the lowest forms are listed, with those on the path. Other atoms than those named may lie well off their sites.", "forms": {"A": {"r2SCAN_energy_eV": 0.0, "is": "Pt on a site of N, with a displaced N atom 2.6 Å from it. Nearest to the guest are 4 B at 1.91 to 1.93 Å and 1 N at 2.18 Å."}, "B": {"r2SCAN_energy_eV": 1.31, "is": "Pt 0.4 Å from a site of N, with a displaced N atom 3.3 Å from it. Nearest to the guest are 4 B at 1.92 to 1.98 Å and 2 N at 2.32 to 2.33 Å."}, "C": {"r2SCAN_energy_eV": 1.93, "is": "Pt 0.5 Å from a site of N, with a displaced N atom 2.9 Å from it. Nearest to the guest are 4 B at 1.91 to 1.98 Å and 1 N at 2.20 Å."}, "D": {"r2SCAN_energy_eV": 2.0, "is": "Pt on a site of N, with a displaced N atom 2.1 Å from it. Nearest to the guest are 4 B at 1.86 to 1.91 Å and 1 N at 2.13 Å."}, "E": {"r2SCAN_energy_eV": 2.4, "is": "Pt 0.4 Å from a site of B, with a displaced B atom 2.5 Å from it. Nearest to the guest are 4 N at 1.90 to 2.06 Å and 1 B at 2.01 Å."}, "F": {"r2SCAN_energy_eV": 3.06, "is": "Pt on a site of B, with a displaced B atom 2.0 Å from it. Nearest to the guest are 4 N at 1.97 to 1.99 Å and 1 B at 1.98 Å."}, "G": {"r2SCAN_energy_eV": 3.5, "is": "Pt 0.9 Å from a site of B. Nearest to the guest are 1 B at 1.71 Å and 2 N at 1.83 Å."}, "H": {"r2SCAN_energy_eV": 3.69, "is": "Pt between the sites. Nearest to the guest are 4 N at 1.81 to 2.10 Å, 3 B at 1.90 to 1.95 Å and 1 B at 2.21 Å."}}, "hops": [{"hop": 1, "between": ["E", "F"], "largest_moves": "B by 0.8 Å", "r2SCAN_energies_along_it_eV": [2.4, 2.69, 3.39, 3.22, 3.06]}, {"hop": 2, "between": ["F", "G"], "largest_moves": "B by 1.8 Å and Pt by 1.0 Å", "r2SCAN_energies_along_it_eV": [3.06, 3.36, 3.81, 4.13, 4.43, 4.28, 3.86, 3.5], "is_the_highest": true}, {"hop": 3, "between": ["H", "G"], "largest_moves": "Pt by 1.2 Å", "r2SCAN_energies_along_it_eV": [3.69, 3.81, 3.99, 3.89, 3.69, 3.5]}], "a_sequence_of_hops_that_repeats": [1, 2, 3, 3, 2, 1], "at_the_highest_saddle": "Nearest to the guest are 1 B at 1.77 Å and 4 N at 1.89 to 2.19 Å.", "r2SCAN_top_of_the_lowest_path_found_that_passes_through_A_as_relaxed_eV": 4.99}, "r2SCAN_as_relaxed_by_sites_in_the_supercell_eV": {"128": 4.35, "432": 4.43, "128, for the larger cell's form and saddle": 4.35}, "structures": {"about": "The cells are the host's r²SCAN ones. The atoms are those within 4.5 Å of the guest, in Å from it, as r²SCAN relaxed them. The saddle needn't lie beside the lowest form.", "space_group": "F-43m (216)", "conventional_cell_ang": [[3.61, 0.0, 0.0], [0.0, 3.61, 0.0], [0.0, 0.0, 3.61]], "supercell_ang": [[0.0, 10.829, 10.829], [10.829, 0.0, 10.829], [10.829, 10.829, 0.0]], "lowest_form": ["Pt 0.00 0.00 0.00", "B -1.16 -0.90 1.22", "B -1.16 1.22 -0.91", "B 0.94 1.18 1.18", "B 1.35 -0.97 -0.97", "N -0.64 -1.47 -1.47", "N 1.90 -1.69 0.21", "N 1.90 0.21 -1.69", "N 0.60 -1.78 -1.78", "N -0.08 -1.69 2.01", "N -0.08 2.01 -1.69", "N -2.06 -1.70 0.26", "N -2.06 0.26 -1.70", "N 1.79 0.17 2.01", "N 1.79 2.02 0.16", "N -1.92 0.16 2.01", "N -1.92 2.01 0.16", "N -0.06 2.01 2.01", "B -1.18 -2.55 -0.67", "B -1.18 -0.67 -2.55", "B 0.84 -2.56 1.05", "B 0.84 1.05 -2.56", "B 2.71 -0.74 1.10", "B 2.71 1.10 -0.74", "B -2.87 -0.72 -0.72", "B 0.84 -0.74 2.88", "B 0.84 2.88 -0.74", "B -2.80 1.07 1.07", "B -0.97 1.07 2.88", "B -0.97 2.88 1.07", "N -0.08 -3.41 0.13", "N -0.08 0.13 -3.42", "N 3.58 0.17 0.17", "N -3.72 0.18 0.18", "N -0.06 0.16 3.77", "N -0.06 3.77 0.16", "B 2.74 -2.63 -0.76", "B 2.74 -0.76 -2.63", "B 1.05 -2.69 -2.69", "B -0.98 -2.58 2.90", "B -0.98 2.90 -2.59", "B -2.88 -2.59 1.11", "B -2.88 1.11 -2.59", "B 2.67 1.07 2.89", "B 2.67 2.89 1.06", "B -2.81 -0.75 2.90", "B -2.81 2.90 -0.75", "B 0.84 2.89 2.89", "N 3.60 -1.66 -1.67", "N -1.94 -3.48 -1.64", "N -1.94 -1.64 -3.48", "N 1.75 -3.45 1.96", "N 1.75 1.96 -3.46", "N 1.88 -3.56 -1.68", "N 1.88 -1.68 -3.56", "N -3.71 -1.64 -1.65", "N -1.89 -3.47 1.98", "N 3.58 -1.65 1.99", "N -1.89 1.98 -3.47", "N 3.58 1.99 -1.65", "N 1.74 -1.65 3.77", "N 1.74 3.77 -1.65", "B 0.86 -4.34 -0.77", "B 0.86 -0.77 -4.35"], "highest_saddle": ["Pt 0.00 0.00 0.00", "B -0.45 -0.18 1.70", "N -1.22 -1.10 -0.93", "N 1.12 1.23 -0.92", "N 1.07 -1.04 1.43", "N -1.17 1.15 1.45", "B -0.09 -1.80 -1.63", "B 1.81 0.10 -1.63", "B 0.00 1.91 -1.62", "B -1.91 0.02 -1.63", "B 1.79 -1.77 0.24", "B -1.90 -1.79 0.20", "B 1.81 1.91 0.20", "B -1.88 1.88 0.24", "N 0.85 -0.84 -2.51", "B 1.85 0.03 2.13", "B 0.07 -1.93 2.09", "N -0.95 0.96 -2.51", "N 0.85 -2.67 -0.67", "N 2.68 -0.84 -0.67", "B -0.08 1.96 2.14", "B -2.13 0.20 2.07", "N -0.95 2.77 -0.66", "N -2.77 0.96 -0.67", "N 2.67 0.95 1.15", "N -0.94 -2.68 1.15", "N 0.84 2.77 1.15", "N -2.81 -0.83 1.15", "N -0.89 -0.83 2.98", "N 0.87 0.98 2.99", "B -0.05 0.06 -3.39", "B 3.57 0.06 0.24", "B -0.04 -3.57 0.23", "B -0.05 3.67 0.24", "B -3.69 0.07 0.22", "N -0.96 -2.71 -2.54", "N 2.73 0.97 -2.54", "N -2.83 -0.85 -2.54", "N 0.86 2.83 -2.54", "B -0.01 0.09 3.93", "N -2.82 -2.70 -0.66", "N 2.70 -2.69 1.15", "N 2.72 2.83 -0.66", "N -2.79 2.80 1.15", "N 2.73 -0.85 3.02", "N 0.88 -2.74 3.02", "B 1.75 -1.74 -3.38", "N -0.96 2.84 3.02", "B -1.87 -1.76 -3.40", "B 1.76 -3.55 -1.57", "B 3.57 -1.74 -1.57", "B 1.77 1.88 -3.40", "B -1.85 1.86 -3.39", "N -2.86 0.99 3.03", "B -1.87 -3.57 -1.58", "B 3.58 1.88 -1.58", "B -3.68 -1.76 -1.59", "B 1.77 3.69 -1.58", "B -1.85 3.67 -1.57", "B -3.66 1.87 -1.57", "N -0.96 -0.85 -4.29", "N 0.86 0.97 -4.29", "N 2.66 -2.65 -2.47", "B 3.59 -1.76 2.06"]}, "warnings_in_any_run_including_those_set_aside": {"cutoff_below_recommended": "The cutoff of 420 eV is below the recommended 500 eV.", "lost_moment": "An atom or the cell lost its initial magnetic moment.", "changed_orbitals": "An atom's p, d or f electrons moved to other orbitals or atoms between two SCF runs.", "neb_end_point": "The last end point is at least 0.131 eV higher than another geometry on the same side of the energy maximum, so the barrier from this end point is underestimated.", "neb_electronic_states": "The barrier may be based on energies from two different electronic states.", "barrier_in_doubt": "The path is highest at an end point, so it has no barrier, to the accuracy of force_tolerance."}, "run_times": ["a first look at one charge, with several r²SCAN relaxations side by side, in our DFT code (129 atoms): 273 s on 16 vCPUs (AMD EPYC).", "a stretch of the search, which is many r²SCAN relaxations and elastic bands, in our DFT code, 5 runs (129 to 433 atoms): 540 to 6,259 s each on 16 vCPUs (AMD EPYC).", "r²SCAN single point, in our DFT code, 2 runs (129 atoms): 14 to 16 s each on 16 vCPUs (AMD EPYC).", "r²SCAN single point, at the higher cutoff and on the finer mesh, in our DFT code, 2 runs (433 atoms): 67 to 69 s each on 16 vCPUs (AMD EPYC).", "relaxations in r²SCAN and then in HSE06, in our DFT code (129 atoms): 53 s on 16 vCPUs (AMD EPYC).", "elastic bands in r²SCAN and then in HSE06, with their ends' relaxations, in our DFT code (129 atoms): 421 s on 16 vCPUs (AMD EPYC).", "HSE06 single point, in our DFT code (129 atoms): 35 s on 16 vCPUs (AMD EPYC).", "r²SCAN single points that test a closed shell against spin-polarised states, in our DFT code (433 atoms): 207 s on 16 vCPUs (AMD EPYC).", "r²SCAN and HSE06 single points that test a closed shell against spin-polarised states, in our DFT code, 2 runs (129 atoms): 116 to 132 s each on 16 vCPUs (AMD EPYC)."]}